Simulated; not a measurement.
{"subject": "Diffusion of one S adatom on bare anatase TiO₂(101)", "series": ["Adatoms on bare anatase TiO₂(101), in which the adatom changes", "S adatoms on bare faces of compounds and semiconductors, in which the substrate changes"], "substrate": "The cell has Ti₄₈O₉₆ and one adatom, in 11.33 × 10.25 Å at 90°, and is 28.3 Å high. The slab was cut from the bulk crystal, with 4 corrugated layers, of which the lowest is held. Its back is bare. Its lattice constants are r²SCAN+rVV10's. The clean slab was relaxed in each semilocal method, also from one random shake, which found nothing lower by over 0.02 eV.", "method": {"r²SCAN+rVV10": "Plane-wave PAW in the DFT code, with a cutoff of 570 eV (the middle of a smooth one), 2 × 2 k-points shifted off Γ, Gaussian smearing of 0.01 eV extrapolated to zero, and a dipole correction. Spin is collinear, with a free moment. Each site and saddle is converged to 0.03 eV/Å on DFT's own forces, and each saddle's DFT curvature along its path is negative or nearly zero, unless a doubt says otherwise. Forces had an SCF tolerance of 1e-6 eV an atom, which is looser than the default. Each energy had the default, and the program's search for lower electronic states.", "rev-vdW-DF2": "Converged in the same way in the same cell, with a cutoff of 510 eV. r²SCAN+rVV10's points didn't give its barriers, so it had a search of its own, from those paths.", "PBEsol": "Converged in the same way in the same cell, with a cutoff of 510 eV. r²SCAN+rVV10's points didn't give its barriers, so it had a search of its own, from those paths.", "HSE06+D3(BJ)": "Single points on r²SCAN+rVV10's structures, at 510 eV, with the search for lower electronic states. D3 has its published weights, under which its coefficients can jump along a path, so the barriers are HSE06's without it. Only each route's highest saddle was repeated.", "search": "The learned potential PET-MAD-S v1.6.0 and then PET-OMat-S v1.0.0, corrected to this case's 195 r²SCAN+rVV10 points, proposed the structures. From 14 unlike places it found 15 sites and traced 27 paths between sites. Exchange with the surface's atoms isn't covered. Every energy here is DFT's, but which sites a saddle joins, and the stability of each point in other directions, rest on that corrected potential. One more round let routes stop at minima beneath the surface that lie above the lowest site, and gave no clearly lower route on the corrected potential.", "left_out": "The energies have no zero-point or thermal part, and no spin–orbit coupling. The cell is neutral, and the surface has no defects but those named."}, "known_errors": ["Against 87 measured barriers on flat faces, mostly of metals, r²SCAN+rVV10's median error is 26% (0.08 eV), more often too high than too low, which misses our mark of 20%. Between cases that share an adatom or a substrate and differ by over 0.1 eV, it has the right order in 169 of 186 pairs, with a mean error of 47% of the mean difference. The measurements have errors too, and those of different laboratories sometimes differ severalfold. Only 9 of them aren't on metals (Ge(001), Si(001), TiO2(110), graphene), and there the median error is 31% (0.09 eV), or 26% in PBEsol.", "Against 26 measured adsorption energies of metal atoms, nearly all on metals, r²SCAN+rVV10's median error is 26% (0.53 eV; always guessing the measured median gives 15%), and it binds too strongly in 21. That misses our mark of 10%.", "A harder search from other starts, begun on another potential, was made for 19 random cases of this sort (4 slower ones, on the less symmetric faces above all, had not ended, and may do worse). It changed 1 of 18 barriers by over 0.03 eV (+0.12 eV), and 3 more had a value in only one of the searches. Rearranged structures are only met by chance, and it met one over 0.1 eV below the usual search's lowest in 4 of those cases. In one its lowest site was 0.1 eV (3%) lower.", "Thicker or wider slabs of this sort weren't tried with an adatom."], "meanings": "An adsorption energy is from the clean slab and the free atom, and is negative where the atom binds. A barrier for hopping is the highest saddle on the lowest route that was found from the adatom's lowest site to a copy of it, less that site's energy. A structure counts as rearranged, and not as a site, if an atom of the slab has left its place, or if the adatom lies over 2 Å below where it would touch the slab from above (by covalent radii).", "doubts": ["Some of these results are doubtful; see the notes after them."], "energies_eV": {"adsorption energy": {"r²SCAN+rVV10": -1.864, "rev-vdW-DF2": -1.968, "PBEsol": -2.234, "HSE06+D3(BJ)": -1.929}}, "not_found": ["r²SCAN+rVV10 has no barrier for hopping in the easiest direction, as it didn't converge on a saddle at the top of the path.", "PBEsol has no barrier for hopping in the easiest direction, as its search ended with no route whose site and highest saddle it had both matched to converged ones.", "The barrier for hopping in the easiest direction isn't given in rev-vdW-DF2, as rev-vdW-DF2's lowest route runs below the site from which it starts, by 0.10 eV on the corrected potential (though DFT converged no well as deep), so the atom may be trapped on the way. That route's top lies 1.32 eV above the site.", "r²SCAN+rVV10 has no barrier for hopping in any other direction, as it didn't converge on a saddle at the top of the path.", "The barrier for hopping in any other direction isn't given in rev-vdW-DF2, as rev-vdW-DF2's lowest route runs below the site from which it starts, by 0.10 eV on the corrected potential (though DFT converged no well as deep), so the atom may be trapped on the way. That route's top lies 1.32 eV above the site."], "agreement_between_methods": ["The adsorption energy spans 0.370 eV among these 4 methods, or 19% of their mean size.", "They agree on the sign of each energy that more than one of them gives."], "sites_and_saddles_in_r²SCAN+rVV10": {"lowest site": {"nearest_neighbours_A": "1 O at 1.66, 1 Ti at 2.33", "height_over_the_clean_slab's_outermost_atom_A": 1.41, "most_displaced_atom_of_the_slab": "O, by 0.28 Å", "adatom's_Bader_charge_e": 0.23, "adatom's_Hirshfeld_moment_muB": 0.0, "highest_filled_and_lowest_empty_level_at_the_sampled_k_points_from_the_vacuum_eV": {"r²SCAN+rVV10": [-6.12, -4.87], "HSE06+D3(BJ)": [-6.59, -4.5]}, "atoms_around_the_adatom_A": "S 0.00 0.00 0.00; O -0.01 1.10 -1.24; Ti 0.00 -0.84 -2.17; O 1.92 -1.22 -2.14; O -1.92 -1.22 -2.15; Ti 0.00 2.05 -2.86; O 0.00 0.30 -3.68; O 0.00 -2.65 -2.78; O 3.77 0.88 -1.41; O -3.77 0.88 -1.41; O 1.89 2.45 -2.81; O -1.89 2.45 -2.81"}, "other site 1": {"energy_over_the_lowest_site_eV": 1.745, "nearest_neighbours_A": "2 O at 1.64", "height_over_the_clean_slab's_outermost_atom_A": 1.0, "most_displaced_atom_of_the_slab": "O, by 0.56 Å", "adatom's_Bader_charge_e": 1.19, "adatom's_Hirshfeld_moment_muB": 0.0, "highest_filled_and_lowest_empty_level_at_the_sampled_k_points_from_the_vacuum_eV": {"r²SCAN+rVV10": [-4.42, -4.27]}, "atoms_around_the_adatom_A": "S 0.00 0.00 0.00; O 1.34 -0.30 -0.90; O -1.34 -0.29 -0.90; O 0.00 1.35 -2.53; O 0.00 -2.44 -1.67; Ti 1.89 -1.95 -1.91; Ti -1.89 -1.95 -1.91; Ti -1.87 1.04 -2.62; Ti 1.87 1.04 -2.62; O 1.88 2.75 -1.67; O -1.87 2.76 -1.68; Ti 0.00 3.28 -1.85; O -1.95 -0.88 -3.32; O 1.95 -0.88 -3.32"}}, "in_the_other_searches": {"rev-vdW-DF2": {"lowest site": {"nearest_neighbours_A": "1 O at 1.67, 1 Ti at 2.35", "size_of_the_adatom's_moment_muB": 0.0}, "saddle of the easiest hop": {"nearest_neighbours_A": "1 Ti at 2.67", "size_of_the_adatom's_moment_muB": 1.77}}, "PBEsol": {"lowest site": {"nearest_neighbours_A": "1 O at 1.66, 1 Ti at 2.33", "size_of_the_adatom's_moment_muB": 0.0}}}, "clean_surface": {"band_edges_on_a_Γ_centred_2x2_mesh_from_the_vacuum_eV": {"r²SCAN+rVV10": [-7.74, -4.99], "HSE06+D3(BJ)": [-8.47, -4.58]}, "the_same_at_the_k_points_of_the_adatom's_runs,_which_can_miss_the_edges": {"r²SCAN+rVV10": [-7.77, -4.86], "HSE06+D3(BJ)": [-8.5, -4.44]}}, "free_atom": {"moment_muB": {"r²SCAN+rVV10": 2.0, "rev-vdW-DF2": 2.0, "PBEsol": 2.0, "HSE06+D3(BJ)": 2.0}}, "notes_on_the_results": {"doubts": ["The search in rev-vdW-DF2 ended with a site or path that DFT hadn't converged and that might change a barrier.", "In rev-vdW-DF2 the routes are those of an earlier round of the search. The last round's corrected potential lost one of them, or put its site or top at a point that DFT hadn't converged, within 0.1 eV.", "In rev-vdW-DF2 the spin differs between a site and its saddle. The barrier assumes that it changes freely, and a crossing of the two states elsewhere on the path could lie higher."]}, "run_times": ["r²SCAN+rVV10 relaxation of a clean slab (144 atoms): 575 s on 16 vCPUs (Intel Xeon).", "search for sites and paths on the learned potential PET-MAD-S v1.6.0 (145 atoms): 1,681 s on 16 vCPUs (Intel Xeon).", "r²SCAN+rVV10 single points that steer the search in the DFT code, 22 runs (145 atoms): 291 to 1,955 s each on 16 vCPUs (AMD EPYC, AMD EPYC 9755, Intel Xeon, Intel Xeon 6975P-C).", "search for sites and paths on the learned potential PET-OMat-S v1.0.0, corrected to the DFT points so far, 34 runs (145 atoms): 2,272 to 10,004 s each on 16 vCPUs (AMD EPYC, Intel Xeon).", "r²SCAN+rVV10 points that settle a minimum, and its search for lower states, in the DFT code, 2 runs (145 atoms): 1,283 to 4,999 s each on 16 vCPUs (AMD EPYC, Intel Xeon).", "r²SCAN+rVV10 points that settle a saddle, and its search for lower states, in the DFT code, 5 runs (145 atoms): 538 to 1,188 s each on 16 vCPUs (AMD EPYC, Intel Xeon).", "r²SCAN+rVV10 single points that steer the search in the DFT code, 6 runs (145 atoms): 15 to 28 s each on one H100.", "r²SCAN+rVV10 points that settle a saddle, and its search for lower states, in the DFT code, 16 runs (145 atoms): 44 to 366 s each on one H100.", "r²SCAN+rVV10 points that settle a minimum, and its search for lower states, in the DFT code (145 atoms): 89 s on one H100.", "r²SCAN+rVV10 single point of a clean slab, with the search for lower states, in the DFT code (144 atoms): 631 s on 16 vCPUs (Intel Xeon).", "r²SCAN+rVV10 states of a free atom in the DFT code (1 atoms): 321 s on 8 vCPUs (AMD EPYC).", "r²SCAN+rVV10 single point of a clean slab, for its band edges, in the DFT code (144 atoms): 10 s on one H200.", "rev-vdW-DF2 relaxation of a clean slab, 2 runs (144 atoms): 95 to 493 s each on 16 vCPUs (AMD EPYC 9755, Intel Xeon).", "rev-vdW-DF2 single point of a clean slab, with the search for lower states, in the DFT code (144 atoms): 409 s on 16 vCPUs (Intel Xeon).", "rev-vdW-DF2 states of a free atom in the DFT code (1 atoms): 233 s on 8 vCPUs (AMD EPYC 9755).", "rev-vdW-DF2 points that settle a minimum, and its search for lower states, in the DFT code, 2 runs (145 atoms): 32 to 93 s each on one H100.", "rev-vdW-DF2 single points that steer the search in the DFT code, 20 runs (145 atoms): 17 to 37 s each on one H100.", "rev-vdW-DF2 points that settle a saddle, and its search for lower states, in the DFT code, 25 runs (145 atoms): 42 to 262 s each on one H100.", "PBEsol relaxation of a clean slab, 2 runs (144 atoms): 51 to 389 s each on 16 vCPUs (AMD EPYC 9755).", "PBEsol single point of a clean slab, with the search for lower states, in the DFT code (144 atoms): 182 s on 16 vCPUs (Intel Xeon 6975P-C).", "PBEsol states of a free atom in the DFT code (1 atoms): 117 s on 8 vCPUs (AMD EPYC).", "PBEsol points that settle a minimum, and its search for lower states, in the DFT code, 4 runs (145 atoms): 50 to 81 s each on one H100.", "PBEsol single points that steer the search in the DFT code, 24 runs (145 atoms): 14 to 39 s each on one H100.", "PBEsol points that settle a saddle, and its search for lower states, in the DFT code, 11 runs (145 atoms): 50 to 573 s each on one H100.", "HSE06+D3(BJ) single point of a clean slab, with the search for lower states, in the DFT code (144 atoms): 79 s on one H100.", "HSE06+D3(BJ) states of a free atom in the DFT code (1 atoms): 164 s on 8 vCPUs (AMD EPYC).", "HSE06+D3(BJ) single point of a clean slab, for its band edges, in the DFT code (144 atoms): 15 s on one H100.", "HSE06+D3(BJ) single points, with the search for lower states, in the DFT code (145 atoms): 63 s on one H100."]}